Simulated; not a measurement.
{"formula": "Mg6Pd2Ag", "space_group": "P-3m1", "property": "orbital make-up of the electronic states", "method": {"name": "r²SCAN, with Löwdin's projections of the states", "program": "our DFT code", "known_error": "In our tests on 61 crystals, our DFT code and VASP agreed within 0.05 eV on a centre and 1 point on a share nine times in ten, but another choice of orbitals often changes a share by 10 to 60% of itself, and typically moves a centre by 0.1 eV, or by 0.3 for an early metal's d and 0.7 for a metal's p."}, "notes": ["Our DFT code projects the states on free atoms' orbitals, made orthogonal by Löwdin's method, and our own script averages over energy, so counts and shares are approximate.", "A shell's centre is the mean energy of the middle 80% of its filled states, over all its element's atoms, and its marks are the means around their 10% and 90% points. Its count includes its share of the bonds, so a formally empty shell has one too.", "Energies are from the Fermi level, and states are counted down to −12 eV. A shell may have gaps between its marks, so its centre is a mean and needn't be a level. Weight in a distant band can pull a mark far out, and the centre too.", "Densities of states are of both spins, and are converged to about 5%, except beside narrow peaks and in dips. Those at the Fermi level are averaged over about 0.1 eV, so beside a steep edge they take in its tail."], "caution": "Some of these results are doubtful; see the notes after them.", "values": {"filled_shells": {"Pd 4d": {"electrons_per_atom": 9.7, "centre_eV": -3.08, "lower_mark_eV": -3.9, "upper_mark_eV": -2.3}, "Ag 4d": {"electrons_per_atom": 9.9, "centre_eV": -5.56, "lower_mark_eV": -5.9, "upper_mark_eV": -4.7}}, "states_at_the_fermi_level_per_eV_per_atom": 0.34, "mean_states_per_eV_per_atom_in_ranges_from_the_fermi_level": {"−1.5 to 0 eV": 0.36, "−0.3 to 0 eV": 0.35, "0 to 0.3 eV": 0.33, "0 to 1.5 eV": 0.27}, "shares_at_the_fermi_level_percent": {"Pd 4d": 9, "Ag 4d": 1, "the rest": 90}, "states_at_the_fermi_level_per_eV_per_atom_of_its_element": {"Pd 4d": 0.14, "Ag 4d": 0.033}}, "structure": {"cell": {"a": 4.652, "c": 8.622}, "sites": [["Mg", "2c", 0, 0, 0.3088], ["Mg", "2d", "1/3", "2/3", 0.0969], ["Mg", "2d", "1/3", "2/3", 0.4419], ["Pd", "2d", "1/3", "2/3", 0.7602], ["Ag", "1a", 0, 0, 0]], "relaxed_in": "r²SCAN", "starting_structure": "a calculated one from the Alexandria database"}, "ground_state": {"method": "r²SCAN", "program": "our DFT code", "energy_above_hull_meV_per_atom": 41, "magnetic_order": "none"}, "notes_on_the_results": {"notes": ["Within 1.5 eV of the Fermi level the density of states, per eV and atom and averaged over about 0.1 eV, is highest (0.41) at −0.70 eV. Within 1.5 eV of the Fermi level it is lowest (0.24) at +1.20 eV.", "The rest of the states lies in shells that aren't named, such as most elements' outer s, or in no orbital, as between the atoms. At the Fermi level it is so large that the named shells are a poor description. Most metals' empty p shells aren't projected on, so their neighbours' counts and shares take in part of that weight."]}, "run_times": {"this_property": ["Our DFT code, r²SCAN single point with density of states (9 atoms, 324 k-points, 2,048-point k-mesh for the density of states): 11 s on 16 vCPUs (AMD EPYC)."]}}